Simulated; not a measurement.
{"material": "amorphous SiO₂/largely crystalline HfO₂ with an oxide layer of 50% Be and 50% In", "family": "dipole layers between amorphous silica and largely crystalline hafnia", "design": {"dopant": "Be", "codopant": "In", "share": 50}, "added_cations_1e14_per_cm2": {"Be": 3.63, "In": 3.63}, "method": "Learned potentials made this structure. NEP89 quenched the two films, and PET-MAD relaxed them, and then, with every mass set to 25 u, melted the middle of the stack at 5000 K, held it at 3200 K for 4.5 ps, cooled it to 1400 K in 9 ps and then to 100 K, and relaxed it. r²SCAN at 500 eV (PAW, Γ point, dipole correction) then relaxed it for up to 12 steps, towards 0.12 eV/Å. Atoms tagged 0 stayed where the potentials put them, and those tagged 2 moved as one body. The undoped stacks' and crystalline oxides' values were calculated beforehand in the DFT code, with the same PAW files. A threshold shift is the vacuum step of a blank, which is the same stack with a layer of HfO₂, less this stack's.", "check_against_measurements": "This method missed its check: for six elements, differences between mean shifts were 0.32 V off, where 0.25 was allowed and predicting no change gives 0.44. That supports a large change's direction, and not its size. The other quantities are unchecked. No measured shift was compared for Be. No measured shift was compared for In.", "limits": "There is no silicon channel, gate metal or fixed charge, and the layer was put at the interface by hand. The potentials have no explicit long-range electrostatics. PET-MAD's energies favour large dipoles more than r²SCAN's do, so it probably exaggerates differences between layers. The slab's free faces can set its gap. The melt's height is fixed by an assumed volume for each oxide, which the added thickness mostly repeats.", "note": "This is one small glass. Its step scatters from glass to glass by 0.6 to 1.2 V, depending on the layer, so only the mean of many is a prediction. A state's shares are as the DFT code divides it among the atoms, and another division would give other shares.", "zero_of_the_shifts": "The blank only adds HfO₂ to HfO₂, which should shift nothing, yet its vacuum step lies 0.26 ± 0.05 V from that of the stack with no layer, for an unknown cause. So the zero of these shifts is unsure by about that much, and those from the blank were mostly more negative than the measured ones. This layer's mean shift is negative from the blank and positive from the stack with no layer, so the calculation doesn't show which way it moves a threshold.", "threshold_shift_of_all_cells_V": {"mean": -0.078, "standard_error": 0.077, "cells": 125, "mean_from_the_stack_with_no_layer": 0.182}, "r2SCAN": {"vacuum_step_hafnia_less_silica_eV": -1.131, "slab_gap_eV": 3.497, "highest_filled_state_shares": {"Si": 0.0, "O": 0.96, "Hf": 0.04, "Be": 0.0, "In": 0.0}, "lowest_empty_state_shares": {"Si": 0.03, "O": 0.52, "Hf": 0.06, "Be": 0.01, "In": 0.37}, "threshold_shift_V": -0.47, "largest_force_left_eV_per_angstrom": 0.379, "dopants": {"Be": {"effective_coordination_number": 3.2, "oxygen_bond_angstrom": 1.602, "share_of_its_oxygens_on_Si": 0.67, "share_of_its_oxygens_on_Hf": 0.42}, "In": {"effective_coordination_number": 5.22, "oxygen_bond_angstrom": 2.18, "share_of_its_oxygens_on_Si": 0.3, "share_of_its_oxygens_on_Hf": 0.8}}, "Si_O_Si_bridges": 40, "oxygens_on_one_Si": 16, "O_O_bonds": 0}, "structure_from_the_learned_potentials": {"cell_angstrom": [10.5, 10.5, 28.0], "elements": "Si Si Si Si O Si O O O O O O O O Si O Si O O O O Si Si O Si O Si Si O Si O Si O O Si O O Si Si O Si O O O Si O Si O O O O O O O O Si O O O Si O O O O O O Si O O O Si O O O O Hf Hf Hf O O Hf O Hf O Hf O O Hf O O Hf Hf O O Hf Hf O O Hf Hf O O O O Hf O O Hf O Hf O O Hf O O O O O O O Hf O O O O Hf Hf O O O O O Hf Hf O O O O O O O O Hf Hf Be In O Be O O O O O In O O Be Be O In In O", "tags": "101101010100101010011001100100000010100100011100110111110010110101011110122222222111122111122121111111221112212121212212111211212211122212122222111111111111111111", "positions_angstrom": [[5.728, 2.031, 11.766], [0.029, 0.477, 6.184], [2.21, 3.139, 15.2], [1.384, 0.84, 9.755], [0.359, 4.674, 5.545], [10.05, 3.042, 10.903], [9.82, 3.483, 7.567], [9.874, 2.436, 12.4], [0.684, 6.24, 7.755], [6.029, 2.568, 13.292], [0.181, 1.954, 5.533], [3.672, 9.9, 7.836], [9.558, 7.623, 10.145], [10.15, 7.222, 5.556], [4.436, 3.964, 9.504], [7.643, 7.976, 5.634], [10.188, 6.527, 9.098], [6.54, 6.491, 7.432], [8.519, 3.264, 5.264], [5.589, 10.332, 9.58], [1.029, 8.467, 11.709], [5.299, 6.483, 8.444], [2.772, 0.63, 7.235], [0.58, 0.123, 13.085], [6.998, 10.411, 10.418], [7.267, 3.893, 7.486], [9.726, 9.904, 8.705], [0.281, 1.665, 13.526], [4.418, 3.445, 7.936], [9.18, 8.419, 6.061], [9.658, 9.838, 5.385], [4.358, 3.107, 6.365], [4.987, 6.878, 5.353], [2.139, 1.494, 8.463], [1.886, 5.201, 10.801], [1.559, 10.446, 6.393], [0.251, 7.752, 15.168], [0.732, 6.16, 6.125], [6.57, 6.749, 5.844], [5.33, 7.978, 8.962], [3.713, 6.039, 6.016], [9.44, 8.628, 7.68], [3.912, 6.239, 7.62], [5.082, 3.026, 10.654], [4.379, 9.253, 9.22], [7.073, 1.398, 11.074], [8.556, 4.02, 8.441], [9.779, 0.637, 7.629], [4.738, 0.779, 12.007], [1.14, 6.406, 9.98], [2.232, 6.563, 5.623], [0.233, 1.889, 10.04], [3.844, 3.176, 15.418], [6.813, 9.367, 11.674], [8.733, 3.406, 9.975], [9.14, 7.733, 14.628], [7.074, 5.351, 5.193], [8.817, 5.601, 8.764], [5.355, 5.318, 9.55], [9.993, 3.36, 5.956], [0.587, 4.274, 11.156], [2.946, 9.316, 13.162], [3.708, 4.437, 5.668], [0.674, 9.903, 9.379], [3.584, 1.677, 6.276], [2.63, 6.219, 11.81], [7.146, 3.866, 5.862], [2.903, 4.266, 9.946], [2.17, 0.467, 11.112], [8.406, 10.148, 9.64], [1.724, 9.854, 12.245], [5.812, 2.971, 5.632], [0.634, 2.901, 18.946], [0.657, 6.702, 22.754], [7.66, 6.702, 22.747], [4.16, 0.083, 21.276], [5.909, 2.748, 22.377], [7.66, 0.085, 21.278], [5.909, 4.218, 20.984], [9.412, 6.747, 20.791], [9.409, 2.747, 22.383], [5.623, 0.479, 17.176], [2.427, 6.907, 18.648], [7.594, 2.811, 18.985], [7.513, 9.883, 17.006], [5.911, 6.746, 20.791], [9.41, 4.218, 20.992], [4.877, 9.619, 12.981], [0.702, 5.601, 19.176], [4.157, 8.154, 18.901], [5.76, 1.852, 15.134], [7.66, 5.333, 21.274], [7.656, 3.895, 22.804], [1.379, 4.584, 15.189], [0.66, 5.335, 21.279], [6.023, 7.064, 18.66], [6.186, 5.717, 17.095], [7.889, 8.149, 18.316], [0.573, 4.235, 17.456], [2.274, 1.599, 18.596], [2.39, 0.12, 17.132], [4.013, 2.885, 18.432], [2.406, 1.499, 20.794], [2.408, 9.471, 20.993], [9.415, 1.581, 18.726], [0.646, 0.391, 19.189], [5.814, 8.412, 16.88], [0.658, 0.085, 21.279], [5.911, 1.495, 20.794], [4.105, 9.559, 17.47], [2.406, 6.749, 20.796], [1.72, 2.63, 16.703], [4.16, 5.334, 21.275], [9.356, 2.874, 17.04], [4.161, 6.7, 22.749], [0.583, 8.012, 18.37], [9.408, 9.47, 20.988], [4.16, 3.893, 22.802], [4.071, 0.361, 19.142], [5.91, 9.467, 20.987], [5.825, 1.836, 18.687], [7.608, 0.312, 18.981], [7.63, 5.719, 19.208], [0.659, 1.453, 22.754], [9.482, 5.524, 17.259], [9.426, 6.893, 18.732], [2.409, 2.747, 22.379], [9.517, 0.208, 17.125], [7.658, 9.144, 22.804], [0.656, 9.145, 22.805], [2.389, 5.356, 17.333], [8.202, 6.443, 14.911], [4.402, 4.537, 17.087], [2.408, 7.998, 22.381], [4.16, 9.142, 22.803], [0.66, 3.895, 22.807], [5.044, 0.063, 14.685], [7.66, 1.452, 22.753], [4.33, 5.642, 18.963], [4.159, 1.451, 22.748], [2.41, 4.22, 20.99], [9.409, 1.498, 20.797], [5.91, 7.996, 22.377], [9.408, 7.996, 22.377], [10.017, 8.029, 11.558], [2.196, 6.532, 15.298], [8.994, 8.047, 12.935], [2.256, 7.59, 10.981], [8.423, 8.933, 15.472], [2.635, 8.057, 16.762], [6.147, 8.03, 13.536], [6.02, 3.169, 16.829], [1.77, 2.335, 13.868], [0.699, 9.387, 16.79], [4.236, 5.999, 15.479], [10.024, 1.615, 14.876], [7.423, 8.368, 12.668], [9.073, 1.581, 15.98], [7.552, 1.164, 15.763], [7.768, 4.282, 17.51], [6.176, 6.924, 15.266], [3.354, 8.683, 10.354]]}, "structure_after_r2SCAN": {"cell_angstrom": [10.5, 10.5, 28.0], "elements": "Si Si Si Si O Si O O O O O O O O Si O Si O O O O Si Si O Si O Si Si O Si O Si O O Si O O Si Si O Si O O O Si O Si O O O O O O O O Si O O O Si O O O O O O Si O O O Si O O O O Hf Hf Hf O O Hf O Hf O Hf O O Hf O O Hf Hf O O Hf Hf O O Hf Hf O O O O Hf O O Hf O Hf O O Hf O O O O O O O Hf O O O O Hf Hf O O O O O Hf Hf O O O O O O O O Hf Hf Be In O Be O O O O O In O O Be Be O In In O", "tags": "101101010100101010011001100100000010100100011100110111110010110101011110122222222111122111122121111111221112212121212212111211212211122212122222111111111111111111", "positions_angstrom": [[5.75, 2.084, 11.628], [0.029, 0.477, 6.184], [2.055, 3.072, 14.693], [1.368, 0.879, 9.74], [0.359, 4.674, 5.545], [9.933, 3.037, 10.922], [9.82, 3.483, 7.567], [9.584, 2.442, 12.397], [0.684, 6.24, 7.755], [6.066, 2.727, 13.072], [0.181, 1.954, 5.533], [3.672, 9.9, 7.836], [9.563, 7.674, 9.998], [10.15, 7.222, 5.556], [4.383, 3.999, 9.474], [7.643, 7.976, 5.634], [10.192, 6.52, 9.056], [6.54, 6.491, 7.432], [8.519, 3.264, 5.264], [5.605, 10.418, 9.401], [0.968, 8.405, 11.542], [5.299, 6.483, 8.444], [2.772, 0.63, 7.235], [0.253, 0.072, 12.477], [6.981, 10.486, 10.279], [7.267, 3.893, 7.486], [9.726, 9.904, 8.705], [0.095, 1.478, 13.249], [4.418, 3.445, 7.936], [9.18, 8.419, 6.061], [9.658, 9.838, 5.385], [4.358, 3.107, 6.365], [4.987, 6.878, 5.353], [2.139, 1.494, 8.463], [1.792, 5.142, 10.881], [1.559, 10.446, 6.393], [0.191, 7.535, 14.505], [0.732, 6.16, 6.125], [6.57, 6.749, 5.844], [5.318, 7.986, 8.946], [3.713, 6.039, 6.016], [9.44, 8.628, 7.68], [3.912, 6.239, 7.62], [5.048, 3.018, 10.531], [4.417, 9.291, 9.204], [7.081, 1.465, 10.917], [8.556, 4.02, 8.441], [9.779, 0.637, 7.629], [4.764, 0.843, 11.928], [1.158, 6.369, 9.997], [2.232, 6.563, 5.623], [0.239, 1.921, 10.115], [3.67, 3.068, 14.892], [6.711, 9.433, 11.464], [8.672, 3.403, 9.957], [9.064, 7.614, 14.245], [7.074, 5.351, 5.193], [8.817, 5.601, 8.764], [5.312, 5.344, 9.569], [9.993, 3.36, 5.956], [0.472, 4.266, 11.212], [2.71, 9.333, 13.098], [3.708, 4.437, 5.668], [0.67, 9.936, 9.376], [3.584, 1.677, 6.276], [2.424, 6.171, 11.998], [7.146, 3.866, 5.862], [2.868, 4.297, 10.017], [2.255, 0.447, 11.007], [8.416, 10.181, 9.601], [1.614, 9.824, 12.034], [5.812, 2.971, 5.632], [0.398, 3.034, 18.346], [0.436, 6.83, 22.154], [7.44, 6.83, 22.147], [3.939, 0.211, 20.676], [5.688, 2.876, 21.777], [7.439, 0.213, 20.678], [5.688, 4.346, 20.384], [9.191, 6.874, 20.191], [9.188, 2.875, 21.783], [5.482, 0.503, 16.675], [2.224, 7.017, 17.941], [7.416, 2.906, 18.384], [7.322, 9.885, 16.623], [5.69, 6.874, 20.191], [9.189, 4.346, 20.393], [4.658, 9.551, 12.638], [0.493, 5.746, 18.558], [3.95, 8.252, 18.248], [5.565, 1.746, 14.74], [7.439, 5.461, 20.674], [7.435, 4.023, 22.204], [1.261, 4.511, 14.584], [0.439, 5.463, 20.679], [5.795, 7.112, 18.088], [5.957, 5.692, 16.56], [7.648, 8.238, 17.897], [0.403, 4.324, 16.839], [2.074, 1.59, 17.998], [2.124, 0.078, 16.521], [3.811, 2.948, 17.867], [2.185, 1.626, 20.194], [2.188, 9.599, 20.393], [9.225, 1.768, 18.171], [0.443, 0.517, 18.619], [5.7, 8.401, 16.296], [0.437, 0.213, 20.68], [5.69, 1.623, 20.194], [3.888, 9.574, 16.722], [2.185, 6.877, 20.196], [1.526, 2.624, 16.184], [3.939, 5.462, 20.675], [9.162, 2.909, 16.333], [3.94, 6.828, 22.15], [0.364, 8.118, 17.613], [9.188, 9.598, 20.388], [3.939, 4.021, 22.202], [3.829, 0.438, 18.51], [5.689, 9.595, 20.387], [5.62, 1.904, 18.134], [7.322, 0.401, 18.475], [7.444, 5.79, 18.603], [0.438, 1.58, 22.154], [9.294, 5.582, 16.667], [9.25, 6.985, 18.122], [2.188, 2.875, 21.78], [9.193, 0.304, 16.768], [7.437, 9.272, 22.204], [0.435, 9.273, 22.205], [2.206, 5.36, 16.751], [7.989, 6.427, 14.442], [4.174, 4.541, 16.539], [2.187, 8.125, 21.781], [3.939, 9.27, 22.204], [0.439, 4.023, 22.207], [4.747, -0.106, 14.437], [7.439, 1.58, 22.153], [4.117, 5.728, 18.368], [3.938, 1.579, 22.149], [2.189, 4.348, 20.391], [9.188, 1.626, 20.197], [5.689, 8.124, 21.777], [9.188, 8.124, 21.777], [9.918, 8.084, 11.415], [2.102, 6.507, 14.429], [8.825, 8.079, 12.613], [2.11, 7.482, 10.983], [8.666, 8.834, 15.269], [2.577, 7.981, 16.08], [5.937, 7.986, 13.116], [5.838, 3.148, 16.28], [1.581, 2.145, 13.447], [0.311, 9.536, 16.028], [4.061, 5.856, 14.827], [10.097, 1.023, 14.668], [7.263, 8.358, 12.364], [8.897, 1.465, 15.521], [7.409, 1.045, 15.147], [7.594, 4.337, 16.866], [5.94, 6.808, 14.75], [3.51, 8.738, 10.491]]}, "run_times": ["melt and quench of 2 cells with the learned potential PET-MAD, 64 runs (162 atoms): 2,107 to 5,176 s each on 4 vCPUs (AMD EPYC, Intel Xeon).", "r²SCAN relaxation, 128 runs (162 atoms): 114 to 849 s each on 16 vCPUs (AMD EPYC, Intel Xeon).", "HSE06 single point, 4 runs (162 atoms): 663 to 802 s each on 16 vCPUs (Intel Xeon)."]}